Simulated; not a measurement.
{"formula": "Zr3N4", "space_group": "I-43d", "property": "electronic permittivity and Born charges", "method": {"name": "HSE06 perturbation theory, with the ions held, on the structure from r²SCAN", "program": "dft", "known_error": "In our tests of HSE06 on 19 crystals without moments, the electronic permittivity was typically 2% from the measured one, and at worst 35% too low."}, "notes": ["The indices and the reflectance, at normal incidence, hold well below the gap and above the vibrations, and the polarisability is by Clausius and Mossotti's relation.", "Tensors have x along a and y in the plane of a and b, and a Born tensor is that of the atom at its site's listed position, with a row for each direction of the field.", "The structure's stability wasn't tested in HSE06.", "The remaining notes are on the crystal's structure and ground state.", "The measured crystal that matches it was made under high pressure, and may be only metastable at normal pressure.", "A real form can lie above another if it is made at high pressure or temperature. DFT can also misrank two forms, as r²SCAN puts rutile above anatase, and hcp Co above bcc."], "caution": "Some of these results are doubtful; see the notes after them.", "values": {"electronic_permittivity": 10.2, "refractive_index": 3.19, "principal_refractive_indices": [3.186, 3.186, 3.186], "birefringence": 0.0, "reflectance_below_the_gap": 0.273, "electronic_polarisability_Å3_per_formula_unit": 14.0, "electronic_permittivity_tensor": [[10.2, 0, 0], [0, 10.2, 0], [0, 0, 10.2]], "born_charges_e": [{"site": "Zr", "mean": 5.08, "tensor": [[4.72, 0, 0], [0, 5.26, 0.17], [0, -0.17, 5.26]]}, {"site": "N", "mean": -3.81, "tensor": [[-3.81, -0.29, -0.04], [-0.04, -3.81, -0.29], [-0.29, -0.04, -3.81]]}]}, "measured": ["Measured on Zr3N4 (phase not stated): refractive index 3.2."], "structure": {"cell": {"a": 6.777}, "sites": [["Zr", "12a", 0.375, 0, 0.25], ["N", "16c", 0.0645, 0.0645, 0.0645]], "relaxed_in": "r²SCAN", "starting_structure": "a measured one from the Crystallography Open Database"}, "ground_state": {"method": "r²SCAN", "program": "dft", "energy_above_hull_meV_per_atom": 61, "magnetic_order": "none"}, "notes_on_the_results": {"notes": ["Where the gap without exact exchange is narrow or closed, as it is here, HSE06's electronic permittivity can be far off.", "The remaining notes are on the crystal's structure and ground state.", "The crystal lies 61 meV per atom above another structure of this formula, one from the Materials Project in space group Pnma.", "At its size, the gap in r²SCAN is typically 20 to 40% too narrow, by our tests, and can be under half the real one."]}, "run_times": {"this_property": ["HSE06 single point (14 atoms, 4×4×4 k-mesh): 24 s on 16 vCPUs (Intel Xeon).", "HSE06 DFPT permittivity and Born charges with their ground state (14 atoms, 4×4×4 k-mesh, 4×4×4 k-mesh for the field's response in a reduced basis, 2×2×2 k-mesh for the exact exchange in that response): 4.3 min on 16 vCPUs (AMD EPYC).", "Together these used 76 vCPU-minutes."]}}